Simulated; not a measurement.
{"formula": "Mg2PdAgAu4", "space_group": "P4/mmm", "property": "Mössbauer parameters", "of": {"nucleus": "197Au"}, "method": {"name": "r²SCAN", "program": "dft", "known_error": "Those of linear gold(I) were 11 to 38% too small, and those of square-planar gold(III) up to 1.9 mm/s off, most of all where the measured one is near zero."}, "notes": ["Spin–orbit coupling is left out, which can move the gradients at and beside Au. In our tests it moved some heavy elements' by next to nothing, and Bi's in Bi₂Se₃ by over half.", "Where the asymmetry is near 1, the signs and Vzz's axis say little."], "caution": "The crystal's structure or ground state is in some doubt; see the notes after the results.", "structure": {"cell": {"a": 4.077, "c": 8.127}, "sites": [["Mg", "1a", 0, 0, 0], ["Mg", "1d", 0.5, 0.5, 0.5], ["Pd", "1b", 0, 0, 0.5], ["Ag", "1c", 0.5, 0.5, 0], ["Au", "4i", 0, 0.5, 0.2525]], "relaxed_in": "r²SCAN", "starting_structure": "a calculated one from the Open Quantum Materials Database"}, "values": {"sites": {"Au": {"isomer_shift_mm_per_s": null, "quadrupole_splitting_mm_per_s": 0.81, "Vzz_1e21_V_per_m2": 6.71, "asymmetry": 0.94, "Vzz_axis": "along c"}}}, "ground_state": {"method": "r²SCAN", "program": "dft", "energy_above_hull_meV_per_atom": 26, "magnetic_order": "none"}, "notes_on_the_results": {"notes": ["The parameters are for atoms at rest. Velocities are for the γ ray of 77.3 keV. The splitting has the sign of eQVzz, for the ground level's tabulated quadrupole moment Q of +547 mb (Stone, IAEA, INDC(NDS)-0833, 2021).", "At Au the isomer shift comes out as +1.89 mm/s.", "By Löwdin's projections in the DFT code, Au's d orbitals hold 9.79 electrons, and dxy + dx²−y² − (dxz + dyz)/2 − dz² is −0.01, with z along the axis of Vzz. These counts move charge from anions to cations, so they compare only between sites with like neighbours, and to about 0.03 electron. A positive imbalance makes Vzz more positive, but uneven p orbitals, which aren't counted, often outweigh it.", "The isomer shift is against a source in Pt, from the density at the nucleus by a straight line that is fitted to the measured shifts of 12 sites. It misses those by nearly a fifth of their range, so the shift isn't given as a value.", "The remaining notes are on the crystal's structure and ground state.", "The crystal's relaxation moved far from the starting structure."]}, "run_times": {"this_property": ["r²SCAN single point with electric field gradients (8 atoms, 2,744 k-points): 82 s on 4 vCPUs (Intel Xeon).", "r²SCAN single point with electric field gradients on a coarser k-mesh as a check (8 atoms, 1,352 k-points): 64 s on 4 vCPUs (Intel Xeon).", "r²SCAN single point (8 atoms, 648 k-points): 23 s on 4 vCPUs (AMD EPYC).", "Together these used 11 vCPU-minutes."]}}